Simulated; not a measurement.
{"formula": "BaIn2As2", "space_group": "P2/m", "property": "dielectric response", "method": {"name": "r²SCAN perturbation theory for the field, and r²SCAN+rVV10 finite displacements for the vibrations, at 0 K", "program": "dft", "known_error": "In our tests against measurements, in r²SCAN, electronic permittivities of main-group and closed-shell compounds were typically 4% too high (65 crystals), and static ones under 20 were 4% off (85, mostly measured at room temperature)."}, "notes": ["In our tests on crystals that have gaps under 1.5 eV and no Pb or Bi, the electronic permittivity was up to 40% off.", "The indices and the reflectance, at normal incidence, hold well below the gap and above the vibrations, and the polarisability is by Clausius and Mossotti's relation. A single permittivity is a mean over directions, and the single index and the reflectance follow from the mean electronic permittivity. The principal indices are listed lowest first, and the birefringence is their spread.", "Tensors have x along a and y in the plane of a and b, and a Born tensor is that of the atom at its site's listed position, with a row for each direction of the field. An element's sites are numbered in the structure's order.", "The listed frequencies are harmonic, at Γ and transverse, with each degenerate set given once. Stability away from Γ wasn't calculated."], "caution": "Some of these results are doubtful; see the notes after them.", "values": {"static_permittivity": 19.1, "electronic_permittivity": 12.0, "ionic_permittivity": 7.09, "refractive_index": 3.47, "principal_refractive_indices": [3.395, 3.447, 3.554], "birefringence": 0.159, "reflectance_below_the_gap": 0.305, "electronic_polarisability_Å3_per_formula_unit": 27.7, "static_permittivity_tensor": [[20.8, 0, -1.6], [0, 17.1, 0], [-1.6, 0, 19.4]], "electronic_permittivity_tensor": [[12.5, 0, 0.3], [0, 11.9, 0], [0.3, 0, 11.6]], "born_charges_e": [{"site": "Ba1", "mean": 2.64, "tensor": [[3.61, 0, -0.38], [0, 2.07, 0], [-0.93, 0, 2.22]]}, {"site": "Ba2", "mean": 2.62, "tensor": [[2.92, 0, -1.49], [0, 2.11, 0], [-0.77, 0, 2.82]]}, {"site": "Ba3", "mean": 3.11, "tensor": [[3.91, 0, -0.28], [0, 2.35, 0], [-0.46, 0, 3.06]]}, {"site": "In1", "mean": 1.87, "tensor": [[1.6, 0, 0.28], [0, 2.16, 0], [0.3, 0, 1.83]]}, {"site": "In2", "mean": 2.1, "tensor": [[1.67, 0, 0.52], [0, 2.49, 0], [0.44, 0, 2.14]]}, {"site": "In3", "mean": 1.84, "tensor": [[1.23, 0, 0.65], [0, 2.24, 0], [0.23, 0, 2.05]]}, {"site": "In4", "mean": 1.82, "tensor": [[1.43, 0, 0.49], [0, 2.44, 0], [0.75, 0, 1.6]]}, {"site": "As1", "mean": -3.24, "tensor": [[-3.03, 0, -0.4], [0, -3.28, 0], [0.07, 0, -3.41]]}, {"site": "As2", "mean": -3.43, "tensor": [[-3.29, 0, 0.19], [0, -3.58, 0], [-0.27, 0, -3.41]]}, {"site": "As3", "mean": -3.38, "tensor": [[-3.39, 0, -0.4], [0, -3.45, 0], [0.23, 0, -3.29]]}, {"site": "As4", "mean": -3.32, "tensor": [[-3.41, 0, -0.13], [0, -3.48, 0], [-0.44, 0, -3.08]]}], "infrared_active_frequencies_cm-1": [36, 41, 44, 53, 59, 64, 67, 72, 79, 79, 82, 84, 91, 103, 109, 116, 121, 143, 148, 161, 167, 169, 172, 172, 179, 179, 183, 185, 196, 211], "permittivity_that_each_adds": [0.03, 0.01, 0.84, 0.03, 0.08, 0.0, 0.17, 0.05, 0.09, 0.21, 0.07, 0.02, 0.0, 0.07, 0.18, 0.85, 0.2, 0.04, 0.7, 0.3, 0.18, 0.2, 0.73, 0.68, 0.5, 0.17, 0.42, 0.2, 0.01, 0.05], "other_optical_frequencies_cm-1": [35, 39, 56, 57, 62, 66, 68, 78, 80, 84, 99, 103, 128, 138, 149, 154, 168, 169, 171, 171, 179, 179, 183, 193, 194, 212, 215], "highest_polar_longitudinal_frequency_cm-1": 215}, "structure": {"cell": {"a": 10.304, "b": 4.31, "c": 13.369, "beta": 95.61}, "sites": [["Ba", "1a", 0, 0, 0], ["Ba", "1g", 0.5, 0, 0.5], ["Ba", "2n", 0.1855, 0.5, 0.2859], ["In", "2m", 0.1157, 0, 0.569], ["In", "2m", 0.3936, 0, 0.0582], ["In", "2n", 0.2023, 0.5, 0.833], ["In", "2n", 0.4125, 0.5, 0.7231], ["As", "2m", 0.0558, 0, 0.7639], ["As", "2m", 0.4274, 0, 0.2611], ["As", "2n", 0.2333, 0.5, 0.0347], ["As", "2n", 0.2702, 0.5, 0.5376]], "relaxed_in": "r²SCAN+rVV10", "starting_structure": "a calculated one from the Open Quantum Materials Database"}, "ground_state": {"method": "r²SCAN+rVV10", "program": "dft", "energy_above_hull_meV_per_atom": 0, "magnetic_order": "none"}, "notes_on_the_results": {"notes": ["The least direct gap is only 0.47 eV in r²SCAN+rVV10, whose gaps are usually too narrow, so the electronic permittivity and the figures that grow with it may be too large. In our tests r²SCAN's ε∞ was 7% above measurement in GaAs, but 29% in Cu₂O, whose band edge has d states.", "Of the 7.09 that the ions add to the mean permittivity, 0.85 comes from the vibration at 116 cm⁻¹ (kinetic energy 74% Ba and 17% In), 0.84 from that at 44 cm⁻¹ (46% Ba, 31% In and 23% As) and 0.73 from that at 172 cm⁻¹ (60% As and 38% In). The polar vibrations' mean frequency, weighted by what each adds and taken over inverse squares, is 93 cm⁻¹.", "The lowest optical vibration's kinetic energy is 46% Ba, 32% In and 22% As, and the highest one's 71% In and 29% As.", "The structure's symmetry forbids piezoelectricity.", "The remaining notes are on the crystal's structure and ground state.", "In r²SCAN+rVV10, a gap as narrow as this crystal's is often half the real one, or less."]}, "run_times": {"this_property": ["r²SCAN+rVV10 finite-difference Γ-point phonons with their ground state (20 atoms, 72 k-points): 13 min on 16 vCPUs (Intel Xeon).", "r²SCAN DFPT permittivity and Born charges with their ground state (20 atoms, 72 k-points, 120-point k-mesh for the density and further k-points of its own for the field's response): 9.1 min on 16 vCPUs (Intel Xeon).", "Together these used 5.9 vCPU-hours."]}}